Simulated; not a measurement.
{"formula": "OsSe2", "space_group": "Pa-3", "property": "relaxed structure and ground state", "method": {"name": "PBEsol", "program": "dft", "in_general": "The crystal is relaxed with density functional theory in a plane-wave PAW code, using PBEsol, a GGA functional, with spin. DFT starts from a learned potential's guess (PET-MAD or PET-OMat) where that lies near the starting structure, and from the starting structure too where the guess goes far. A few collinear magnetic orders are tried wherever a moment survives, and the relaxation keeps the starting symmetry unless such an order lowers it. All this is at 0 K, for perfectly ordered crystals, without zero-point energy, spin–orbit coupling, a Hubbard U or long-range dispersion forces."}, "values": {"volume_Å3_per_atom": 17.43, "density_g_per_cm3": 11.05, "formation_energy_eV_per_atom": -0.243, "band_gap_eV": 0.0, "magnetic_order": "none"}, "structure": {"cell": {"a": 5.936}, "sites": [["Os", "4a", 0, 0, 0], ["Se", "8c", 0.3775, 0.3775, 0.3775]], "relaxed_in": "PBEsol", "starting_structure": "a measured one from the Crystallography Open Database", "before_relaxation": {"space_group": "Pa-3", "cell": {"a": 5.946}, "sites": [["Os", "4a", 0, 0, 0], ["Se", "8c", 0.382, 0.382, 0.382]]}}, "measured": ["Measured at an unlisted temperature: a = 5.946 Å (Stassen and Heyding, Canadian Journal of Chemistry, 1968; COD 9012407). The relaxed volume is 0.5% smaller. In the measured cell, the relaxed fractional coordinates put every atom within 0.05 Å of its measured place. One Se atom's nearest Se in the measured crystal lies at 2.43 Å, and in the relaxed one those two lie 2.52 Å apart. Either the calculation or the measurement may be at fault, since published coordinates are often much less sure than the cell."], "notes_on_the_results": {"notes": ["Relaxed OsSe₂: space group Pa-3, 12 atoms in the primitive cell, 17.43 Å³ per atom, 11.05 g/cm³", "Neighbours: Os has 6 Se at 2.47 Å [OsSe₆ octahedron, angles 85 to 95°]. Se has 3 Os at 2.47 Å and 1 Se at 2.52 Å.", "Formation energy: −0.243 eV per atom, from hcp Os (space group P6_3/mmc) and trigonal Se (space group P3_121).", "Magnetism: no moments. No lower state came from starting with parallel spins.", "Band gap (PBEsol): none, as the valence and conduction bands overlap, by at least 0.28 eV. The density of states at the Fermi level, averaged over about 0.1 eV, is 0.05 per eV per atom."]}, "run_times": {"this_calculation": ["PBEsol single point, 5 runs (12 atoms): from 6 s (250 k-points, light settings) to 17 s (432 k-points) on 4 vCPUs (AMD EPYC), summing to 53 s.", "PBEsol relaxation (12 atoms, 250 k-points, 5 steps): 15 s on 4 vCPUs (AMD EPYC).", "PBEsol single point with band energies, 2 runs (12 atoms, 250 k-points): 8 s (bands at 9 k-points) and 18 s (bands at 69 k-points) on 4 vCPUs (AMD EPYC).", "PBEsol single point with band energies (12 atoms, 250 k-points, bands at 196 k-points): 23 s on 16 vCPUs (Intel Xeon).", "Together these used 12 vCPU-minutes."]}}